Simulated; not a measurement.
{"formula": "BaBi2Se4", "space_group": "Cmcm", "property": "Seebeck coefficient against doping and temperature", "of": {"carriers": "holes"}, "method": {"name": "Boltzmann equation at a constant relaxation time, on r²SCAN's bands with spin–orbit coupling and without rVV10", "program": "The DFT code and BoltzTraP2 26.3.1", "known_error": "In our tests on 18 doped crystals with gaps under 1 eV in r²SCAN, it missed 76 measured coefficients by 24 μV/K in the median, and nine in ten by under 100. Our checks add no k-points between the lines that a note describes, so a value can occasionally be off by several times what they show, above all where many bands cross near an edge, as in a supercell."}, "notes": ["The undoped values hang on the gap, and the coefficient above all on the assumption that electrons and holes have the same relaxation time. At 300 K they hold only for a perfect crystal, since a real one's defects can outnumber so few carriers.", "Each mass is that of one parabolic band with as many holes and the same conductivity or Seebeck coefficient. Those are of the holes alone, and count the undoped crystal's own among them.", "The values without an axis are for grains of all orientations side by side.", "While one sign of carrier conducts, the coefficient depends on how the relaxation time changes with energy, and not on its length. The second set of values has scattering in proportion to the density of states, which in doped crystals missed measurements by more, nearly always falling short, and sometimes had the wrong sign.", "The highest power factor is sought among the dopings of 10¹⁷ to 10²¹ per cm³ that give the coefficient the carriers' own sign, and leave the Fermi level within 0.5 eV of the gap.", "Doping only moves the Fermi level in the static crystal's bands, which is crude at 10²¹ per cm³. Phonon drag and polarons are left out, and whether the crystal can be so doped or so heated isn't calculated.", "The remaining notes are on the crystal's structure and ground state.", "The ground state's two gaps alone don't show whether spin–orbit coupling has inverted the bands.", "Without spin–orbit coupling, the gap in r²SCAN+rVV10 of a compound of Pb, Bi or Po can be far wider than the real one, as it is in PbTe and Bi₂Te₃.", "With spin–orbit coupling a gap in r²SCAN+rVV10 is usually too narrow, unless the bands are inverted, so it needn't be nearer the real one than the gap without."], "caution": "Some of these results are doubtful; see the notes after them.", "values": {"net_doping_per_cm3": [1e+18, 1e+19, 1e+20, 1e+21], "seebeck_coefficient_microvolt_per_K": {"300 K": [553, 374, 214, 65], "600 K": [-106, 287, 295, 119], "900 K": [-116, -58, 272, 156]}, "seebeck_coefficient_with_scattering_by_density_of_states_microvolt_per_K": {"300 K": [294, 157, 27, 26], "600 K": [-221, -235, 89, 42], "900 K": [-142, -161, -170, 41]}, "seebeck_coefficient_by_axis_microvolt_per_K": {"a": {"300 K": [524, 351, 192, 59], "600 K": [-201, 158, 282, 122], "900 K": [-188, -161, 205, 160]}, "b": {"300 K": [542, 368, 215, 86], "600 K": [-131, 264, 312, 141], "900 K": [-114, -60, 281, 171]}, "c": {"300 K": [575, 391, 224, 60], "600 K": [51, 384, 294, 109], "900 K": [15, 100, 305, 146]}}, "conductivity_over_relaxation_time_1e18_per_ohm_m_s": {"300 K": [0.04, 0.39, 3.3, 23], "600 K": [0.32, 0.34, 2.4, 19], "900 K": [1.5, 1.3, 2.0, 15]}, "conductivity_over_relaxation_time_by_axis_1e18_per_ohm_m_s": {"a": {"300 K": [0.037, 0.35, 2.8, 16], "600 K": [0.43, 0.32, 1.9, 13], "900 K": [2.2, 1.7, 1.7, 11]}, "b": {"300 K": [0.024, 0.22, 1.9, 14], "600 K": [0.24, 0.22, 1.5, 13], "900 K": [1.1, 0.91, 1.4, 11]}, "c": {"300 K": [0.06, 0.58, 5.3, 39], "600 K": [0.3, 0.48, 3.9, 30], "900 K": [1.2, 1.2, 3.0, 23]}}, "undoped_seebeck_coefficient_microvolt_per_K": {"300 K": -260, "600 K": -148, "900 K": -121}, "undoped_seebeck_coefficient_with_scattering_by_density_of_states_microvolt_per_K": {"300 K": -424, "600 K": -209, "900 K": -140}, "undoped_seebeck_coefficient_by_axis_microvolt_per_K": {"a": {"300 K": -347, "600 K": -222, "900 K": -190}, "b": {"300 K": -319, "600 K": -165, "900 K": -119}, "c": {"300 K": -90, "600 K": -15, "900 K": 7}}, "undoped_conductivity_over_relaxation_time_1e18_per_ohm_m_s": {"300 K": 0.0085, "600 K": 0.36, "900 K": 1.5}, "undoped_conductivity_over_relaxation_time_by_axis_1e18_per_ohm_m_s": {"a": {"300 K": 0.011, "600 K": 0.51, "900 K": 2.2}, "b": {"300 K": 0.0065, "600 K": 0.27, "900 K": 1.1}, "c": {"300 K": 0.0079, "600 K": 0.32, "900 K": 1.2}}, "undoped_carriers_of_each_sign_per_cm3": {"300 K": 4.1e+16, "600 K": 2.3e+18, "900 K": 1.3e+19}, "fermi_level_below_the_valence_band_top_eV": {"300 K": [-0.07, -0.01, 0.05, 0.16], "600 K": [-0.2, -0.13, -0.01, 0.14], "900 K": [-0.27, -0.24, -0.1, 0.1]}, "conductivity_mass_in_electron_masses": {"300 K": [0.7, 0.73, 0.85, 1.2], "600 K": [1.1, 1.1, 1.2, 1.5], "900 K": [1.5, 1.5, 1.6, 1.9]}, "seebeck_mass_in_electron_masses": {"300 K": [1.7, 1.8, 2.3, 2.2], "600 K": [2.3, 2.3, 2.3, 2.2], "900 K": [2.3, 2.3, 2.3, 2.2]}, "highest_power_factor_over_relaxation_time_1e10_W_per_m_K2_s": {"300 K": 18, "600 K": 31, "900 K": 37}, "doping_at_that_power_factor_per_cm3": {"300 K": 3e+20, "600 K": 5e+20, "900 K": 7e+20}, "seebeck_coefficient_at_that_power_factor_microvolt_per_K": {"300 K": 150, "600 K": 176, "900 K": 179}, "gap_of_these_bands_eV": 0.25}, "structure": {"cell": {"a": 4.261, "b": 13.914, "c": 14.407}, "sites": [["Ba", "4c", 0, 0.1114, 0.25], ["Bi", "8f", 0, 0.3655, 0.0689], ["Se", "4a", 0, 0, 0], ["Se", "4c", 0, 0.4427, 0.25], ["Se", "8f", 0, 0.2687, 0.6146]], "relaxed_in": "r²SCAN+rVV10", "starting_structure": "a calculated one from the Alexandria database"}, "ground_state": {"method": "r²SCAN+rVV10", "program": "dft", "energy_above_hull_meV_per_atom": 39, "magnetic_order": "none"}, "notes_on_the_results": {"notes": ["The undoped crystal's own electrons and holes change the coefficient by 10 μV/K or more up to 10¹⁹ per cm³ at 600 K and up to 10²⁰ at 900 K, and the second set's often at heavier doping and lower temperature too. Those values, of which some even have their sign reversed, hang on the gap, and on giving electrons and holes the same relaxation time. r²SCAN usually makes a gap too narrow. HSE06 gives these bands a gap of 0.38 eV.", "The bands have a gap of 0.25 eV, against a gap of 0.91 eV without spin–orbit coupling.", "The sums count the calculated bands' states within 1.2 eV of the band edges, with BoltzTraP2's limit on the Fermi function's argument (fd._FD_XMAX) set to 60. For the second set, our script finds the mean squared velocity at each energy in bins of 0.005 meV, on up to eight randomly shifted k-meshes.", "BoltzTraP2 interpolated the bands from 796 k-points that symmetry leaves distinct, and misses further points near the edges by about 1 meV. The crystal's lattice planes lie up to 14.4 Å apart, so each k-point near a band edge was put on a line of 16 across the zone, at right angles to those planes. As a check, the sums were repeated with lines of half as many, and with a Fourier series that is smoother from one line to the next, and on a coarser mesh of the interpolated bands, each time with other random shifts. That changes the given tables of Seebeck coefficients and conductivities by 1% or less, with a coefficient's size taken as at least 86 μV/K and at most 500.", "The remaining notes are on the crystal's structure and ground state.", "The crystal lies 39 meV per atom above another structure of this formula, one built by analogy with a form of BaBi₂S₄, in space group P-6."]}, "run_times": {"this_property": ["r²SCAN single point, 2 runs (14 atoms): 14 s (96 k-points) and 28 s (24 k-points) on 4 vCPUs (AMD EPYC).", "r²SCAN single point with band energies, 2 runs (14 atoms, 80 k-points): 25 s (bands at 11 k-points) and 83 s (bands at 84 k-points) on 4 vCPUs (Intel Xeon).", "r²SCAN+SOC single point with band energies, 4 runs (14 atoms, 48 k-points): from 40 s (bands at 25 k-points) to 99 s (bands at 117 k-points) on 16 vCPUs (Intel Xeon), summing to 3.9 min.", "r²SCAN+SOC single point with band energies, 4 runs (14 atoms, 48 k-points): from 3.1 min to 6.1 min (both of those: bands at 156 k-points) on 16 vCPUs (Intel Xeon), summing to 17 min.", "BoltzTraP2, band interpolation and Boltzmann transport, 4 runs (14 atoms, 12 bands): from 22 s to 44 s (both of those: 796 irreducible k-points) on 4 vCPUs (AMD EPYC), summing to 1.9 min.", "Together these used 5.9 vCPU-hours."]}}